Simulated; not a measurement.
{"property": "adsorption energy beyond DFT", "adsorbate": "F", "adsorbate_name": "fluorine atom", "adsorbate_formula": "F", "surface": "bare TiN(100)", "series": ["Adsorption of single atoms on bare TiN(100), changing the element", "Adsorption of the radicals CH3, NH2, OH and F on bare TiN(100), changing the element", "Adsorption of F on the bare (100) faces of cubic nitrides and carbides, changing the compound", "Adsorption of F on the metals, nitrides and oxides that meet in selective deposition, changing the surface"], "definition": "The energy of the slab with one adsorbate, less those of the relaxed clean slab and the free adsorbate, so that a negative one means binding. It has no zero-point, thermal or spin–orbit term.", "slab": "The slab was cut from the bulk crystal, with 4 atomic layers. The lowest 2 are held at the bulk's places. Its cell has 52 Ti and 52 N, and one adsorbate on one side, which is 0.86 per nm².", "structures": "A value beyond DFT is from single points on r²SCAN+rVV10's lattice and structures, and not at its own minimum. The structure with the adsorbate is the lowest found in which it stays whole, from poses that learned potentials proposed. It is bonded to 1 Ti of the surface.", "methods": {"RPA": "Exact exchange and the RPA's correlation on PBEsol's orbitals, with PAW, cutoffs of 570 eV for the orbitals and 200 eV for the response, and the DFT code's own corrections for that cutoff and for the mesh. It takes the whole slab, without spin, in a cell 22 Å high, with a shifted 2×2 mesh, and the free adsorbate in a box, spin-polarised, with 1 unpaired electron. The slab has Fermi–Dirac smearing of 0.1 eV.", "the functionals": "Plane-wave PAW DFT, with a dipole correction and Gaussian smearing of 0.2 eV, extrapolated to none. r²SCAN+rVV10 relaxed the slabs at a cutoff of 570 eV with a shifted 2×2 mesh, and their energies are single points with a Γ-centred 3×3 mesh. rev-vdW-DF2, vdW-DF2 and RPBE each relaxed the lowest structure and its references again, with no search of its own (so a looser form may be lower in it) and with the slab scaled to its own lattice, at 510 eV (570 for vdW-DF2). The free adsorbate is in a box, at Γ with 0.01 eV of smearing. The DFT code's cutoffs are the middle of a smooth edge, and its single points have its search for lower electronic states. The slab's runs have no spin, and that with the adsorbate was tested for a magnetic state."}, "known_errors": {"beyond DFT": "This sort of face and adsorbate is unchecked against measurements. In tests of convergence alone, a finer mesh or a higher response cutoff moved the RPA by 0.01 eV (1%) on average.", "the functionals": "Against 5 measured energies of small molecules on RuO₂, IrO₂ and TiN, r²SCAN+rVV10 failed our check. It missed them by 0.47 eV on average (41% of their mean), mostly binding too strongly. The other methods' errors in the energies were 31% in rev-vdW-DF2, 17% in vdW-DF2 and 36% in RPBE. None of those adsorbates had F. Against the RPA on its own structures, on Cu, Ru, Mo and TiN, r²SCAN+rVV10 bound molecules more strongly by 0.42 eV on average (44%, in 38 cases), and atoms and radicals by 0.45 eV (12%, in 17). rev-vdW-DF2 did so by 21% and 13%. In 70 random cases, two searches that were at least as thorough as this one differed by over 0.05 eV in five (by up to 1.2 eV, or about 50%), and in a sixth only one of them found a minimum with the molecule whole. So a lower structure is missed in a few per cent or more. In 25 cases, 1.3 to 2 times the area moved the energy by 0.02 eV on average (1%), and 0.19 at most. On ten metallic faces two more held layers moved CO's and O's energies by 0.06 eV on average (2%), and by 0.13 at most. "}, "adsorption_energy_eV": {"RPA": -4.77, "r²SCAN+rVV10": -5.56, "rev-vdW-DF2": -5.53, "vdW-DF2": -5.49, "RPBE": -5.14}, "agreement": "All the methods agree on the sign.", "structure": {"about": "In Å, from the slab's nearest atom, with z along the outward normal.", "cell_ang": [[10.77, 0.0, 0.0], [0.0, 10.77, 0.0], [0.0, 0.0, 23.0]], "adsorbate": ["F 0.00 0.00 1.82"], "nearest_atoms_of_the_slab": ["Ti 0.00 0.00 0.00", "N 2.08 0.42 -0.19", "N -0.42 2.08 -0.19", "N -2.08 -0.42 -0.19", "N 0.42 -2.08 -0.19", "Ti 1.65 2.48 -0.31", "Ti -2.48 1.65 -0.31", "Ti 2.48 -1.65 -0.31", "Ti -1.65 -2.48 -0.31", "N 0.00 0.00 -2.26"]}, "run_times": ["the RPA on PBEsol's orbitals, in the DFT code (105 atoms): 205 s on one H200.", "the RPA on PBEsol's orbitals, in the DFT code, 2 runs (1 to 104 atoms): 12 to 227 s each on one H100."]}